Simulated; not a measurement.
{"formula": "Ca8PtAg2", "space_group": "C2/m", "property": "orbital make-up of the electronic states", "method": {"name": "r²SCAN, with Löwdin's projections of the states", "program": "our DFT code", "known_error": "In our tests on 61 crystals, our DFT code and VASP agreed within 0.05 eV on a centre and 1 point on a share nine times in ten, but another choice of orbitals often changes a share by 10 to 60% of itself, and typically moves a centre by 0.1 eV, or by 0.3 for an early metal's d and 0.7 for a metal's p."}, "notes": ["Our DFT code projects the states on free atoms' orbitals, made orthogonal by Löwdin's method, and our own script averages over energy, so counts and shares are approximate.", "A shell's centre is the mean energy of the middle 80% of its filled states, over all its element's atoms, and its marks are the means around their 10% and 90% points. Its count includes its share of the bonds, so a formally empty shell has one too.", "Energies are from the Fermi level, and states are counted down to −12 eV. A shell may have gaps between its marks, so its centre is a mean and needn't be a level. Weight in a distant band can pull a mark far out, and the centre too.", "Densities of states are of both spins, and are converged to about 5%, except beside narrow peaks and in dips. Those at the Fermi level are averaged over about 0.1 eV, so beside a steep edge they take in its tail.", "The rest of the states lies in shells that aren't named, such as most elements' outer s, or in no orbital, as between the atoms. Most metals' empty p shells aren't projected on, so their neighbours' counts and shares take in part of that weight.", "The empty d shell of Ca is projected on for the shares, and not for the counts.", "The d shell of Ca is wide enough to take in part of the neighbours' states, so its weight at the Fermi level can be too high.", "These states are calculated without spin–orbit coupling, which would split Pt 5d."], "structure": {"cell": {"a": 18.969, "b": 5.197, "c": 7.173, "beta": 106.06}, "sites": [["Ca", "4i", 0.0888, 0, 0.4191], ["Ca", "4i", 0.1565, 0, 0.9645], ["Ca", "4i", 0.2893, 0, 0.6845], ["Ca", "4i", 0.4691, 0, 0.1955], ["Pt", "2a", 0, 0, 0], ["Ag", "4i", 0.3138, 0, 0.2797]], "relaxed_in": "r²SCAN", "starting_structure": "a calculated one from the Alexandria database"}, "values": {"filled_shells": {"Pt 5d": {"electrons_per_atom": 9.5, "centre_eV": -2.99, "lower_mark_eV": -3.1, "upper_mark_eV": -2.9}, "Ag 4d": {"electrons_per_atom": 9.9, "centre_eV": -4.95, "lower_mark_eV": -5.0, "upper_mark_eV": -4.9}}, "states_at_the_fermi_level_per_eV_per_atom": 0.84, "mean_states_per_eV_per_atom_in_ranges_from_the_fermi_level": {"−1.5 to 0 eV": 0.49, "−0.3 to 0 eV": 0.75, "0 to 0.3 eV": 0.95, "0 to 1.5 eV": 0.85}, "shares_at_the_fermi_level_percent": {"Ca 3d": 62, "Pt 5d": 1, "Ag 4d": 1, "the rest": 36}, "states_at_the_fermi_level_per_eV_per_atom_of_its_element": {"Ca 3d": 0.71, "Pt 5d": 0.1, "Ag 4d": 0.035}}, "ground_state": {"method": "r²SCAN", "program": "our DFT code", "energy_above_hull_meV_per_atom": 62, "magnetic_order": "none"}, "notes_on_the_results": {"notes": ["Within 1.5 eV of the Fermi level the density of states, per eV and atom and averaged over about 0.1 eV, is highest (1.23) at the upper end of that range. Within 1.5 eV of the Fermi level it is lowest (0.29) at −1.30 eV."]}, "run_times": {"this_property": ["Our DFT code, r²SCAN single point with density of states, 2 runs (11 atoms, 245 k-points, 1,690-point k-mesh for the density of states): 51 to 57 s each on 16 vCPUs (AMD EPYC).", "Of these, the runs added for the analysis of the shells (methods run: r²SCAN) used 14 vCPU-minutes.", "Of these, the runs added for the analysis of the Fermi level (methods run: r²SCAN) used 15 vCPU-minutes.", "A calculation may also rest on runs that weren't added for it."]}}